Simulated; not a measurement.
{"series": "recombinative desorption, as the cover of the other sites changes (reaction: H* + H* → H₂(g); crystal: Ge; face: (001)-2×1; a guest atom: with one Ga atom as the first atom's partner in its dimer; at neighbouring atoms of two dimers in one row (Ge–H and Ge–H))", "what_changes": "the cover of the other sites", "about": "These values are gathered from the members' own records, and the series may have further members that aren't given here. A pair of members is compared in the methods that have both. The methods disagree on it if two put it in opposite orders, each by more than any stated margin, and it's otherwise too close to tell if one is within that margin. Signs are counted likewise. A percentage is null where the mean size is within the margin. Agreement between methods doesn't show that they're right.", "quantities": [{"quantity": "the barrier from the lowest earlier minimum on the surface to the saddle, in eV", "methods_and_checks": ["Plane-wave PAW DFT on slabs in the DFT code, with no zero-point terms. A learned potential proposed the structures, r²SCAN+rVV10 converged them, and any other method is a single point on those. This sort of step missed our check against measurements. Against 6 measured barriers to the desorption of H₂ from Si, Ge and diamond, and of HCl and HBr from Ge, with zero-point terms added and the lowest of our mechanisms for each, r²SCAN+rVV10 was off by 0.33 eV on average (15% of their mean size), and too high in 4. On the same structures the error was 0.34 eV (15%) in HSE06-D3(BJ), 0.43 eV (19%) in rev-vdW-DF2, 0.49 eV (21%) in RPBE. Of 8 differences over 0.3 eV between those cases, r²SCAN+rVV10 had the right sign in 8, and was off by 0.63 eV (39%) on average. Most of the references rest on desorption peaks with an assumed prefactor, and are uncertain by about 15%. The largest misses, on diamond, are each for one mechanism. RPBE has no dispersion term, so can put a state that dispersion binds, as it does a large adsorbed molecule, far too high. The methods' agreement is therefore also counted without it."], "members": [{"member": "H", "r²SCAN+rVV10": 1.63, "HSE06-D3(BJ)": 1.71, "rev-vdW-DF2": 1.32, "RPBE": 1.38}, {"member": "none", "note": "Its own record lists a doubt.", "r²SCAN+rVV10": 1.61, "HSE06-D3(BJ)": 1.69, "rev-vdW-DF2": 1.29, "RPBE": 1.35}], "agreement": {"margin": 0.03, "all methods but RPBE": {"on_each_member's_sign": {"agree": 2, "disagree": 0}, "on_each_pair's_order": {"agree": 0, "disagree": 0, "too_close_to_tell": 1}}, "all methods": {"on_each_member's_sign": {"agree": 2, "disagree": 0}, "on_each_pair's_order": {"agree": 0, "disagree": 0, "too_close_to_tell": 1}}, "HSE06-D3(BJ) against r²SCAN+rVV10": {"on_each_member's_sign": {"agree": 2, "disagree": 0}, "on_each_pair's_order": {"agree": 0, "disagree": 0, "too_close_to_tell": 1}, "mean_difference": 0.08, "mean_absolute_difference_as_percent_of_the_mean_size": 4.9, "mean_absolute_difference_in_changes_between_members_as_percent_of_their_mean_size": null}, "rev-vdW-DF2 against r²SCAN+rVV10": {"on_each_member's_sign": {"agree": 2, "disagree": 0}, "on_each_pair's_order": {"agree": 0, "disagree": 0, "too_close_to_tell": 1}, "mean_difference": -0.315, "mean_absolute_difference_as_percent_of_the_mean_size": 19.4, "mean_absolute_difference_in_changes_between_members_as_percent_of_their_mean_size": null}, "RPBE against r²SCAN+rVV10": {"on_each_member's_sign": {"agree": 2, "disagree": 0}, "on_each_pair's_order": {"agree": 0, "disagree": 0, "too_close_to_tell": 1}, "mean_difference": -0.255, "mean_absolute_difference_as_percent_of_the_mean_size": 15.7, "mean_absolute_difference_in_changes_between_members_as_percent_of_their_mean_size": null}}}, {"quantity": "the largest rise on the whole way from the reactants to the products, any desorption included, in eV", "methods_and_checks": ["Plane-wave PAW DFT on slabs in the DFT code, with no zero-point terms. A learned potential proposed the structures, r²SCAN+rVV10 converged them, and any other method is a single point on those. This sort of step missed our check against measurements. Against 6 measured barriers to the desorption of H₂ from Si, Ge and diamond, and of HCl and HBr from Ge, with zero-point terms added and the lowest of our mechanisms for each, r²SCAN+rVV10 was off by 0.33 eV on average (15% of their mean size), and too high in 4. On the same structures the error was 0.34 eV (15%) in HSE06-D3(BJ), 0.43 eV (19%) in rev-vdW-DF2, 0.49 eV (21%) in RPBE. Of 8 differences over 0.3 eV between those cases, r²SCAN+rVV10 had the right sign in 8, and was off by 0.63 eV (39%) on average. Most of the references rest on desorption peaks with an assumed prefactor, and are uncertain by about 15%. The largest misses, on diamond, are each for one mechanism. RPBE has no dispersion term, so can put a state that dispersion binds, as it does a large adsorbed molecule, far too high. The methods' agreement is therefore also counted without it."], "members": [{"member": "H", "r²SCAN+rVV10": 1.63, "HSE06-D3(BJ)": 1.71, "rev-vdW-DF2": 1.32, "RPBE": 1.38}, {"member": "none", "note": "Its own record lists a doubt.", "r²SCAN+rVV10": 1.61, "HSE06-D3(BJ)": 1.69, "rev-vdW-DF2": 1.29, "RPBE": 1.35}], "agreement": {"margin": 0.03, "all methods but RPBE": {"on_each_member's_sign": {"agree": 2, "disagree": 0}, "on_each_pair's_order": {"agree": 0, "disagree": 0, "too_close_to_tell": 1}}, "all methods": {"on_each_member's_sign": {"agree": 2, "disagree": 0}, "on_each_pair's_order": {"agree": 0, "disagree": 0, "too_close_to_tell": 1}}, "HSE06-D3(BJ) against r²SCAN+rVV10": {"on_each_member's_sign": {"agree": 2, "disagree": 0}, "on_each_pair's_order": {"agree": 0, "disagree": 0, "too_close_to_tell": 1}, "mean_difference": 0.08, "mean_absolute_difference_as_percent_of_the_mean_size": 4.9, "mean_absolute_difference_in_changes_between_members_as_percent_of_their_mean_size": null}, "rev-vdW-DF2 against r²SCAN+rVV10": {"on_each_member's_sign": {"agree": 2, "disagree": 0}, "on_each_pair's_order": {"agree": 0, "disagree": 0, "too_close_to_tell": 1}, "mean_difference": -0.315, "mean_absolute_difference_as_percent_of_the_mean_size": 19.4, "mean_absolute_difference_in_changes_between_members_as_percent_of_their_mean_size": null}, "RPBE against r²SCAN+rVV10": {"on_each_member's_sign": {"agree": 2, "disagree": 0}, "on_each_pair's_order": {"agree": 0, "disagree": 0, "too_close_to_tell": 1}, "mean_difference": -0.255, "mean_absolute_difference_as_percent_of_the_mean_size": 15.7, "mean_absolute_difference_in_changes_between_members_as_percent_of_their_mean_size": null}}}, {"quantity": "the reaction energy, in eV", "methods_and_checks": ["Plane-wave PAW DFT on slabs in the DFT code, with no zero-point terms. A learned potential proposed the structures, r²SCAN+rVV10 converged them, and any other method is a single point on those. This sort of step missed our check against measurements. Against 6 measured barriers to the desorption of H₂ from Si, Ge and diamond, and of HCl and HBr from Ge, with zero-point terms added and the lowest of our mechanisms for each, r²SCAN+rVV10 was off by 0.33 eV on average (15% of their mean size), and too high in 4. On the same structures the error was 0.34 eV (15%) in HSE06-D3(BJ), 0.43 eV (19%) in rev-vdW-DF2, 0.49 eV (21%) in RPBE. Of 8 differences over 0.3 eV between those cases, r²SCAN+rVV10 had the right sign in 8, and was off by 0.63 eV (39%) on average. Most of the references rest on desorption peaks with an assumed prefactor, and are uncertain by about 15%. The largest misses, on diamond, are each for one mechanism. RPBE has no dispersion term, so can put a state that dispersion binds, as it does a large adsorbed molecule, far too high. The methods' agreement is therefore also counted without it."], "members": [{"member": "H", "r²SCAN+rVV10": 1.52, "HSE06-D3(BJ)": 1.53, "rev-vdW-DF2": 1.04, "RPBE": 0.92}, {"member": "none", "note": "Its own record lists a doubt.", "r²SCAN+rVV10": 1.21, "HSE06-D3(BJ)": 1.2, "rev-vdW-DF2": 0.77, "RPBE": 0.66}], "agreement": {"margin": 0.03, "all methods but RPBE": {"on_each_member's_sign": {"agree": 2, "disagree": 0}, "on_each_pair's_order": {"agree": 1, "disagree": 0}}, "all methods": {"on_each_member's_sign": {"agree": 2, "disagree": 0}, "on_each_pair's_order": {"agree": 1, "disagree": 0}}, "HSE06-D3(BJ) against r²SCAN+rVV10": {"on_each_member's_sign": {"agree": 2, "disagree": 0}, "on_each_pair's_order": {"agree": 1, "disagree": 0}, "mean_difference": 0.0, "mean_absolute_difference_as_percent_of_the_mean_size": 0.7, "mean_absolute_difference_in_changes_between_members_as_percent_of_their_mean_size": 6.5}, "rev-vdW-DF2 against r²SCAN+rVV10": {"on_each_member's_sign": {"agree": 2, "disagree": 0}, "on_each_pair's_order": {"agree": 1, "disagree": 0}, "mean_difference": -0.46, "mean_absolute_difference_as_percent_of_the_mean_size": 33.7, "mean_absolute_difference_in_changes_between_members_as_percent_of_their_mean_size": 12.9}, "RPBE against r²SCAN+rVV10": {"on_each_member's_sign": {"agree": 2, "disagree": 0}, "on_each_pair's_order": {"agree": 1, "disagree": 0}, "mean_difference": -0.575, "mean_absolute_difference_as_percent_of_the_mean_size": 42.1, "mean_absolute_difference_in_changes_between_members_as_percent_of_their_mean_size": 16.1}}}]}